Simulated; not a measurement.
{"formula": "Y2SiO5", "space_group": "P2_1/c", "property": "point defect", "of": {"defect": "Zr on Y's site", "site": ["Y", "4e", 0.0268, 0.1253, 0.2325]}, "method": {"name": "HSE06 supercell at one k-point, with the atoms held where r²SCAN left them after a search in PBEsol, and corrected for its size", "program": "VASP 6.6.1, with our DFT code for the band gap and the permittivities, and pydefect 0.10.1 for the correction", "known_error": "Twenty donors' levels were 0.13 eV from measured ones on average, but the eight deeper than 0.1 eV were 0.3 off and the worst 1.2."}, "notes": ["Charges from +1 to −1 were calculated, in a supercell of 64 atoms whose images lie 9.6 Å apart. There, at one mean-value k-point, away from Γ, VASP relaxed eleven defect structures with PBEsol, and then, with r²SCAN, the best at each charge that the defect held. A relaxation stops, often at its first step in the second functional, once it is predicted to gain under 4 meV more in the first or 8 meV in the second, and that gain is counted. One that runs out of steps may have up to 50 meV left. The size correction (after Kumagai and Oba) uses a static permittivity of 12.0 to 13.8 by axis. Of two sites it is on the one that is lowest at a charge of +1, by 0.28 eV in PBEsol. Its other charges were started only there, and on another site its levels may differ.", "Where Zr has a partly filled d or f shell, its levels are less sure, since its structures and spins are r²SCAN's, and a hybrid too can misplace such a shell.", "Each charge's spin was chosen in PBEsol, at a k-point that splits degenerate levels, so a higher one may be the true one. Only the nearest neighbours are listed, so longer bonds may be left out.", "The remaining notes are on the crystal's structure and ground state.", "The gap in r²SCAN is typically 20 to 30% too narrow, by our tests."], "caution": "Some of these results are doubtful; see the notes after them.", "values": {"host_band_gap_eV": 6.52, "stable_charges": [1, 0, -1], "transition_levels": [{"charges": "+1/0", "above_valence_band_eV": 5.2, "below_conduction_band_eV": 1.32}, {"charges": "0/-1", "above_valence_band_eV": 5.77, "below_conduction_band_eV": 0.75}]}, "structure": {"cell": {"a": 9.051, "b": 6.872, "c": 6.689, "beta": 106.13}, "sites": [["Y", "4e", 0.0268, 0.1253, 0.2325], ["Y", "4e", 0.3763, 0.1394, 0.0621], ["Si", "4e", 0.2995, 0.5884, 0.0277], ["O", "4e", 0.1153, 0.6352, 0.9922], ["O", "4e", 0.1139, 0.119, 0.94], ["O", "4e", 0.292, 0.0713, 0.3404], ["O", "4e", 0.3747, 0.0487, 0.728], ["O", "4e", 0.3961, 0.7188, 0.5216]], "relaxed_in": "r²SCAN", "starting_structure": "a calculated one from the Open Quantum Materials Database"}, "ground_state": {"method": "r²SCAN", "program": "our DFT code", "energy_above_hull_meV_per_atom": 12, "magnetic_order": "none"}, "notes_on_the_results": {"notes": ["VASP then ran HSE06 on three of the defect's structures and on the perfect cell, with the atoms held. Those are the states that were stable in r²SCAN or might become so, and the hybrid hasn't tested any other charge. The valence-band top is the perfect cell's highest level, moved by r²SCAN's step from its k-point to the true top, and the gap of 6.5 eV is HSE06's by our DFT code.", "As the Fermi level rises through the gap, the defect's charge goes from +1 to 0, then −1. (+1/0) lies 5.20 eV above the valence-band top and 1.32 eV below the conduction-band bottom. (0/−1) lies 5.77 eV above the valence-band top and 0.75 eV below the conduction-band bottom.", "Counting from the valence-band top, the study from r²SCAN's energies, in the same gap, has (+1/0) at 5.20 eV; (0/−1) at 5.69 eV.", "At a charge of +1, it has 7 O at 2.06 to 2.55 Å, where Y had 7 O at 2.23 to 2.52 Å. At a charge of 0, with one unpaired electron and 87% of the atoms' spin on one Zr, it has 7 O at 2.11 to 2.52 Å, where Y had 7 O at 2.23 to 2.52 Å. At a charge of −1, with two unpaired electrons and 80% of the atoms' spin on one Zr, it has 7 O at 2.26 to 2.57 Å, where Y had 7 O at 2.23 to 2.52 Å.", "HSE06 often makes so wide a gap too narrow, by a few tenths of an eV or, in the widest, by over 2 eV, so levels may lie further from one edge or both than is given, and one just inside the true gap may be missed.", "The remaining notes are on the crystal's structure and ground state.", "The crystal lies 12 meV per atom above another structure of this formula, a measured one (COD 1542007) in space group C2/c."]}, "run_times": {"this_property": ["Our DFT code, r²SCAN single point (32 atoms, 24 k-points): 12 s on 4 vCPUs (AMD EPYC).", "Our DFT code, HSE06 single point with band energies (32 atoms, 18 k-points, bands at 2 k-points): 91 s on 16 vCPUs (AMD EPYC).", "Our DFT code, r²SCAN single point with band energies (32 atoms, 54 k-points, bands at 4 k-points): 13 s on 16 vCPUs (AMD EPYC).", "Our DFT code, r²SCAN DFPT Γ-point phonons, permittivity and Born charges with their ground state (32 atoms, 24 k-points, further k-points of its own for the field's response): 72 s on 16 vCPUs (AMD EPYC).", "pydefect, finite-size charge corrections, 12 runs: 2 to 3 s each on 4 vCPUs, summing to 28 s.", "Its runs, timed or not, include those on the perfect crystal, and the semilocal search for the defect's structures."]}}